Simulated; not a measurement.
{"formula": "CoNi6Zn", "space_group": "P4/mmm", "property": "electric field gradients and quadrupole couplings", "method": {"name": "r²SCAN", "program": "dft", "known_error": "In our tests on 74 crystals, none a known magnet or with a U, 83 quadrupole couplings lay typically 10% from the measured ones, but small ones can be far off, and in four salts with nearly degenerate d orbitals Fe's Mössbauer splittings were mostly 1.6 to 3 times too large."}, "notes": ["The gradients are those of the magnetic state, whose order, uneven filling of the orbitals or slight distortion can give a site a gradient or an asymmetry that the structure's symmetry forbids.", "The remaining notes are on the crystal's structure and ground state.", "r²SCAN puts the magnetic metals Cr, Fe and Co too low in energy beside many of their compounds, so one that has been made can seem unstable, most of all where that element is among its competing phases.", "r²SCAN can give a metal moments that are too large, or that the real one lacks, and can choose the wrong order."], "caution": "Some of these results are doubtful; see the notes after them.", "structure": {"cell": {"a": 3.505, "c": 7.032}, "sites": [["Co", "1a", 0, 0, 0], ["Ni", "1c", 0.5, 0.5, 0], ["Ni", "1d", 0.5, 0.5, 0.5], ["Ni", "4i", 0, 0.5, 0.244], ["Zn", "1b", 0, 0, 0.5]], "relaxed_in": "r²SCAN", "starting_structure": "a calculated one from the Alexandria database"}, "values": {"sites": null}, "ground_state": {"method": "r²SCAN", "program": "dft", "energy_above_hull_meV_per_atom": 5, "magnetic_order": "ferromagnetic"}, "notes_on_the_results": {"notes": ["The gradients are for atoms at rest. Vzz is the tensor's principal value of largest size, in 10²¹ V/m², and η its asymmetry. C_Q is the size of eQVzz/h, for ⁵⁹Co, which has spin 7/2 and Q = +420 mb (Stone, IAEA, INDC(NDS)-0833, 2021). A site's number counts its element's sites in the structure's order. None is given as a value, since a gradient at Co didn't settle.", "The gradient at Co didn't settle, since its Vzz of about −0.45 changes by 0.15 on a coarser mesh of k-points.", "Vzz at other sites: Ni1 −1.06, Ni2 +1.22, Ni3 −0.10, Zn +0.33.", "At another element's site that isn't called unsure, a coarser mesh of k-points may change the gradient by up to a quarter, or by 0.04 × 10²¹ V/m² where it is small."]}, "run_times": {"this_property": ["r²SCAN single point with electric field gradients, 2 runs (8 atoms, spin-polarised): 43 s (2,028 k-points) and 79 s (4,536 k-points) on 16 vCPUs (AMD EPYC)."]}}